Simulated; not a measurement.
{"formula": "Na3Tl3FeBr8", "space_group": "C2/m", "property": "effective masses", "method": {"name": "r²SCAN+U+rVV10 without spin–orbit coupling or phonons, as the bare bands' conductivity masses, averaged over each edge's carriers at 300 K", "program": "The DFT code and BoltzTraP2 26.3.1"}, "notes": ["A carrier's mass is the harmonic mean over directions.", "The distance to the next band is the least at one k-point, among the states within 0.1 eV of the edge.", "The masses are averaged over magnetic domains.", "Spin–orbit coupling on its heavy atoms can change the masses markedly.", "The moments are held in their order, which a real crystal may have lost at 300 K. Another order, even of nearly the same energy, can halve or double a heavy mass.", "Values are capped at 50 mₑ. A heavier mass is only rough, and the interpolation's noise can make it far too light.", "These masses can depend strongly on the U, and with the same U two codes differed by a quarter in one of our tests. Real carriers in such a crystal may hop as small polarons, which are left out.", "The remaining notes are on the crystal's structure and ground state.", "In our tests on five chlorides and bromides, the gap in r²SCAN with a U was up to 1.5 eV too narrow.", "r²SCAN+U+rVV10 can choose the wrong magnetic order, or give one to a crystal that really has none.", "With a U, an order of the d orbitals can distort a crystal far more than it really does."], "caution": "Some of these results are doubtful; see the notes after them.", "structure": {"cell": {"a": 14.562, "b": 8.414, "c": 9.066, "beta": 122.26}, "sites": [["Na", "2a", 0, 0, 0], ["Na", "4e", 0.25, 0.25, 0], ["Tl", "2d", 0, 0.5, 0.5], ["Tl", "4f", 0.25, 0.25, 0.5], ["Fe", "2b", 0, 0.5, 0], ["Br", "4i", 0.2377, 0, 0.2133], ["Br", "4i", 0.2802, 0, 0.8009], ["Br", "8j", 0.0103, 0.2721, 0.8035]], "relaxed_in": "r²SCAN+U+rVV10 (U = 2.5 eV on Fe)", "starting_structure": "a calculated one from the Alexandria database"}, "values": {"electron_mass_mₑ": "over 50", "electron_masses_by_direction_mₑ": {"at 25° from the normal to the ab plane": "over 50", "at 4° from [10−1]": "over 50", "along b": "over 50"}, "electron_density_of_states_mass_mₑ": 11, "effective_density_of_conduction_states_at_300_K_per_cm3": 8.9e+20, "distance_to_the_next_conduction_band_of_its_spin_eV": 0.12, "hole_mass_mₑ": 1.2, "hole_masses_by_direction_mₑ": {"at 10° from the normal to the ab plane": 0.54, "along b": 2.3, "at 10° from a": 3.6}, "hole_density_of_states_mass_mₑ": 1.4, "effective_density_of_valence_states_at_300_K_per_cm3": 4.4e+19, "distance_to_the_next_valence_band_of_its_spin_eV": 0.13}, "ground_state": {"method": "r²SCAN+U+rVV10", "program": "dft", "energy_above_hull_meV_per_atom": 46, "magnetic_order": "antiferromagnetic"}, "notes_on_the_results": {"notes": ["Electrons: 50 mₑ at 25° from the normal to the ab plane, 99 at 4° from [10−1] and 100 along b, with a harmonic mean of 75. Their density-of-states mass, with all bands and valleys, is 10.8 mₑ. At the edge's own wavevector, the next band of its spin lies 0.28 eV higher. Among the states within 0.1 eV of the edge, that vertical distance falls to about 0.12 eV.", "The magnetic cell is twice as large as the crystal's primitive cell. That folds the bands, so the next band can be the same one, brought from another wavevector.", "The remaining notes are on the crystal's structure and ground state.", "The crystal's structure is within 0.1 Å of space group R-3m.", "The crystal's relaxation began in space group R-3m with 15 atoms in the primitive cell, and didn't keep that symmetry.", "The spins lie 8.4 Å or more apart and hardly couple, so they would be paramagnetic at all but the lowest temperatures."], "on_the_method": {"known_error": "We have no test on magnets or on bands as narrow as its electrons', whose masses depend strongly on the functional and the U, and whose real carriers often hop as small polarons."}}, "run_times": {"this_property": ["r²SCAN+U+rVV10 single point with band energies, 6 runs (30 atoms, 48 k-points, spin-polarised): from 73 s (bands at 31 k-points) to 5.1 min (bands at 262 k-points) on 16 vCPUs (Intel Xeon), summing to 24 min.", "BoltzTraP2, band interpolation and Boltzmann transport (30 atoms, 18 bands, 772 irreducible k-points): 29 s on 4 vCPUs (AMD EPYC).", "Together these used 6.4 vCPU-hours."]}}